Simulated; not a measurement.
{"formula": "IrSF", "space_group": "P3m1", "property": "Seebeck coefficient against doping and temperature", "of": {"carriers": "holes"}, "method": {"name": "Boltzmann equation at a constant relaxation time, on HSE06's bands with spin–orbit coupling, as our own script fitted them to its levels and r²SCAN's", "program": "The DFT code and BoltzTraP2 26.3.1", "known_error": "In our only tests with gaps over 1 eV in r²SCAN, on three oxides and TiCoSb, whose gaps reach 2.2 eV, it fell short of all 14 measured coefficients, typically by a third."}, "notes": ["Each mass is that of one parabolic band with as many holes and the same conductivity or Seebeck coefficient.", "The values without an axis are for grains of all orientations side by side.", "While one sign of carrier conducts, the coefficient depends on how the relaxation time changes with energy, and not on its length. The second set of values has scattering in proportion to the density of states, which in doped crystals missed measurements by more, nearly always falling short, and sometimes had the wrong sign.", "The highest power factor is sought among the dopings of 10¹⁷ to 10²¹ per cm³ that give the coefficient the carriers' own sign, and leave the Fermi level within 0.5 eV of the gap.", "Doping only moves the Fermi level in the static crystal's bands, which is crude at 10²¹ per cm³. Phonon drag and polarons are left out, and whether the crystal can be so doped or so heated isn't calculated.", "The remaining notes are on the crystal's structure and ground state.", "In our tests on compounds of Rh, Ir, Pd, Pt or Au with oxygen or a halogen, the gap in r²SCAN+rVV10 was typically 30 to 50% narrower than HSE06's, which may itself be too wide.", "With spin–orbit coupling a gap in r²SCAN+rVV10 is usually too narrow, so it needn't be nearer the real one than the gap without."], "values": {"net_doping_per_cm3": [1e+18, 1e+19, 1e+20, 1e+21], "seebeck_coefficient_microvolt_per_K": {"300 K": [539, 341, 151, 45], "600 K": [622, 424, 232, 87], "900 K": [680, 482, 288, 124]}, "seebeck_coefficient_with_scattering_by_density_of_states_microvolt_per_K": {"300 K": [518, 320, 124, 10], "600 K": [579, 381, 184, 29], "900 K": [621, 423, 226, 54]}, "seebeck_coefficient_by_axis_microvolt_per_K": {"a": {"300 K": [558, 360, 172, 58], "600 K": [653, 455, 262, 109], "900 K": [715, 517, 322, 151]}, "c": {"300 K": [530, 332, 140, 32], "600 K": [604, 406, 212, 63], "900 K": [653, 455, 260, 91]}}, "conductivity_over_relaxation_time_1e18_per_ohm_m_s": {"300 K": [0.023, 0.23, 2.2, 18], "600 K": [0.021, 0.21, 2.0, 17], "900 K": [0.019, 0.19, 1.8, 15]}, "conductivity_over_relaxation_time_by_axis_1e18_per_ohm_m_s": {"a": {"300 K": [0.011, 0.11, 1.1, 13], "600 K": [0.012, 0.12, 1.2, 13], "900 K": [0.012, 0.12, 1.2, 13]}, "c": {"300 K": [0.048, 0.47, 4.4, 26], "600 K": [0.039, 0.39, 3.7, 24], "900 K": [0.032, 0.31, 3.0, 21]}}, "undoped_seebeck_coefficient_microvolt_per_K": {"900 K": 38}, "undoped_seebeck_coefficient_with_scattering_by_density_of_states_microvolt_per_K": {"900 K": 637}, "undoped_seebeck_coefficient_by_axis_microvolt_per_K": {"a": {"900 K": -204}, "c": {"900 K": 319}}, "undoped_conductivity_over_relaxation_time_1e18_per_ohm_m_s": {"900 K": 7.2e-05}, "undoped_conductivity_over_relaxation_time_by_axis_1e18_per_ohm_m_s": {"a": {"900 K": 5.8e-05}, "c": {"900 K": 0.0001}}, "undoped_carriers_of_each_sign_per_cm3": {"900 K": 2100000000000000.0}, "fermi_level_below_the_valence_band_top_eV": {"300 K": [-0.11, -0.05, 0.03, 0.22], "600 K": [-0.26, -0.14, -0.01, 0.21], "900 K": [-0.44, -0.26, -0.07, 0.18]}, "conductivity_mass_in_electron_masses": {"300 K": [1.2, 1.2, 1.3, 1.6], "600 K": [1.3, 1.4, 1.4, 1.7], "900 K": [1.5, 1.5, 1.5, 1.8]}, "seebeck_mass_in_electron_masses": {"300 K": [1.4, 1.4, 1.3, 1.5], "600 K": [1.4, 1.4, 1.4, 1.5], "900 K": [1.4, 1.4, 1.4, 1.6]}, "highest_power_factor_over_relaxation_time_1e10_W_per_m_K2_s": {"300 K": 5.0, "600 K": 13, "900 K": 24}, "doping_at_that_power_factor_per_cm3": {"300 K": 9e+19, "600 K": 4e+20, "900 K": 8e+20}, "seebeck_coefficient_at_that_power_factor_microvolt_per_K": {"300 K": 157, "600 K": 131, "900 K": 140}, "gap_of_these_bands_eV": 1.9}, "structure": {"cell": {"a": 3.35, "c": 4.697}, "sites": [["Ir", "1a", 0, 0, 0], ["S", "1b", "1/3", "2/3", 0.241], ["F", "1c", "2/3", "1/3", 0.7481]], "relaxed_in": "r²SCAN+rVV10", "starting_structure": "a calculated one from the Alexandria database"}, "ground_state": {"method": "r²SCAN+rVV10", "program": "dft", "energy_above_hull_meV_per_atom": 23, "magnetic_order": "none"}, "notes_on_the_results": {"notes": ["The bands are r²SCAN's, corrected by a fit to HSE06's own levels at 72 k-points. Near the edges the fit misses a point that is left out of it by about 6 meV, on average.", "The bands have a gap of 1.90 eV, against a gap of 1.19 eV in r²SCAN with spin–orbit coupling.", "Within 0.3 eV of their top, the valence bands have maxima at a point near k = (0.04, 0.04, 0) (one valley, in one spin–orbit branch). Here k is in the reciprocal axes of the conventional cell. Valleys with a barrier of under 15 meV between them count as one. Where the coupling parts the spins, a valley that is named for a point may lie beside it. Where two bands cross, the interpolation can make the crossing look like a valley.", "The sums count the calculated bands' states within 1.2 eV of the band edges, with BoltzTraP2's limit on the Fermi function's argument (fd._FD_XMAX) set to 60. For the second set, our script finds the mean squared velocity at each energy in bins of 0.005 meV, on up to eight randomly shifted k-meshes.", "BoltzTraP2 interpolated the bands from 360 k-points that symmetry leaves distinct, and misses further points near the edges by about 2 meV. As a check, the sums were repeated with those further points in the interpolation, with other random shifts. That changes the given tables of Seebeck coefficients and conductivities by 3% or less, with a coefficient's size taken as at least 86 μV/K and at most 500.", "The undoped values hang on the gap, and the coefficient above all on the assumption that electrons and holes have the same relaxation time. At 900 K they hold only for a perfect crystal, since a real one's defects can outnumber so few carriers. At 300 and 600 K so few carriers cross the gap that they aren't given."]}, "run_times": {"this_property": ["r²SCAN single point, 2 runs (3 atoms): 5 s (240 k-points) and 7 s (972 k-points) on 4 vCPUs (AMD EPYC).", "r²SCAN single point with band energies, 2 runs (3 atoms, 240 k-points): 4 s (bands at 17 k-points) and 5 s (bands at 132 k-points) on 4 vCPUs (AMD EPYC).", "r²SCAN+SOC single point with band energies, 5 runs (3 atoms, 240 k-points): from 7 s (bands at 5 k-points) to 14 s (bands at 101 k-points) on 4 vCPUs (Intel Xeon), summing to 47 s.", "r²SCAN+SOC single point with band energies (3 atoms, 240 k-points, bands at 296 k-points): 7 s on 16 vCPUs (Intel Xeon).", "Gaussian-process model of a hybrid's correction to the bands, 3 runs: 1 to 2 s each on 4 vCPUs (Intel Xeon), summing to 5 s.", "HSE06+SOC single point with band energies, 2 runs (3 atoms, 144 k-points, light settings): 36 s (bands at 20 k-points) and 58 s (bands at 28 k-points) on 16 vCPUs (Intel Xeon).", "BoltzTraP2, band interpolation and Boltzmann transport, 2 runs (3 atoms, 6 bands): 23 s (360 irreducible k-points) and 23 s (400 irreducible k-points) on 4 vCPUs (Intel Xeon).", "BoltzTraP2, band interpolation and search for valleys (3 atoms, 6 bands, 360 irreducible k-points): 6 s on 4 vCPUs (Intel Xeon).", "Together these used 35 vCPU-minutes."]}}